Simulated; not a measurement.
{"formula": "CrFeP2", "space_group": "Pmn2_1", "property": "band gap", "method": {"name": "HSE06, without phonons or spin–orbit coupling", "program": "dft", "known_error": "In our tests HSE06 closed several narrow gaps, of up to 0.3 eV, and an optical one of 0.75 eV. A zero can also be false where the real crystal has a lower symmetry."}, "notes": ["The run keeps the crystal's symmetry, so it could miss a gap that needs orbitals or charges to order.", "The remaining notes are on the crystal's structure and ground state.", "r²SCAN puts the magnetic metals Cr, Fe and Co too low in energy beside many of their compounds, so one that has been made can seem unstable, most of all where that element is among its competing phases.", "r²SCAN can give a metal moments that are too large, or that the real one lacks, and can choose the wrong order."], "caution": "The crystal's structure or ground state is in some doubt; see the notes after the results.", "values": {"band_gap_eV": 0.0}, "structure": {"cell": {"a": 3.248, "b": 5.192, "c": 5.854}, "sites": [["Cr", "2a", 0, 0.2447, 0], ["Fe", "2a", 0, 0.7479, 0.1036], ["P", "2a", 0, 0.0669, 0.3739], ["P", "2a", 0, 0.5565, 0.7269]], "relaxed_in": "r²SCAN", "starting_structure": "a calculated one from the Open Quantum Materials Database"}, "ground_state": {"method": "r²SCAN", "program": "dft", "energy_above_hull_meV_per_atom": 55, "band_gap_eV": 0.0, "magnetic_order": "ferromagnetic"}, "notes_on_the_results": {"notes": ["Neither spin has a gap at the Fermi level in HSE06.", "The remaining notes are on the crystal's structure and ground state.", "Another structure of this formula, one from the Materials Project in space group Pmc2_1, lies 16 meV per atom below the crystal."]}, "run_times": {"this_property": ["HSE06 single point with band energies (8 atoms, 250 k-points, bands at 11 k-points, spin-polarised): 57 s on 16 vCPUs (AMD EPYC).", "HSE06 single point (8 atoms, 250 k-points, spin-polarised): 66 s on 16 vCPUs (AMD EPYC).", "Together these used 33 vCPU-minutes."]}}